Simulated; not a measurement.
{"formula": "Ca2Ti2O5Se2", "space_group": "C2/m", "property": "band gap", "method": {"name": "HSE06, without phonons or spin–orbit coupling, but for the values that name the coupling", "program": "dft", "known_error": "In our tests on 27 semiconductors to which it gave under 1 eV, HSE06 missed the measured gap by 0.2 eV on average."}, "notes": ["Coordinates of k are in the reciprocal axes of the conventional cell."], "values": {"band_gap_eV": 0.96, "gap_type": "indirect", "valence_top_at": "zone-boundary point k = (0, 0, 0.5)", "conduction_bottom_at": "zone-boundary point k = (1, 0, −0.5)", "least_direct_gap_eV": 1.52, "least_direct_gap_at": "zone-boundary point k = (0, 0, 0.5)", "band_gap_with_spin_orbit_eV": 0.91}, "structure": {"cell": {"a": 5.333, "b": 5.327, "c": 12.468, "beta": 92.86}, "sites": [["Ca", "4i", 0.455, 0, 0.6976], ["Ti", "4i", 0.0169, 0, 0.1439], ["O", "2a", 0, 0, 0], ["O", "8j", 0.2283, 0.2518, 0.8133], ["Se", "4i", 0.0652, 0, 0.4119]], "relaxed_in": "r²SCAN", "starting_structure": "a calculated one from the Alexandria database"}, "ground_state": {"method": "r²SCAN", "program": "dft", "energy_above_hull_meV_per_atom": 102, "band_gap_eV": 0.35, "magnetic_order": "none"}, "notes_on_the_results": {"notes": ["The gap with spin–orbit coupling is HSE06's, less the 0.05 eV that the coupling takes from the gap in r²SCAN on this structure."]}, "run_times": {"this_property": ["HSE06 single point with band energies (11 atoms, 98 k-points, bands at 5 k-points): 27 s on 16 vCPUs (AMD EPYC).", "HSE06 single point (11 atoms, 98 k-points): 15 s on 16 vCPUs (AMD EPYC).", "r²SCAN+SOC single point with band energies (11 atoms, 98 k-points, with a search for the band edges over many further k-points): 13 s on 16 vCPUs (AMD EPYC).", "Together these used 15 vCPU-minutes.", "Of these, the runs added for a study of the band edges with spin–orbit coupling (methods run: r²SCAN+SOC) used 3.5 vCPU-minutes.", "A calculation may also rest on runs that weren't added for it."]}}